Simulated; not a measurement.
{"formula": "Ba2B10O17", "space_group": "P-1", "property": "relaxed structure and ground state", "method": {"name": "revPBE+D3", "program": "dft", "in_general": "The crystal is relaxed with density functional theory in a plane-wave PAW code, using revPBE+D3, with spin. That is revPBE, a GGA functional, with the D3(BJ) correction for dispersion forces. DFT starts from a learned potential's guess (PET-MAD or PET-OMat) where that lies near the starting structure, and from the starting structure too where the guess goes far. A few collinear magnetic orders are tried wherever a moment survives, and the relaxation keeps the starting symmetry unless such an order lowers it. All this is at 0 K, for perfectly ordered crystals, without zero-point energy, spin–orbit coupling or a Hubbard U."}, "structure": {"cell": {"a": 6.773, "b": 9.945, "c": 10.197, "alpha": 76.39, "beta": 83, "gamma": 73.42}, "sites": [["Ba", "2i", 0.2284, 0.4764, 0.2086], ["Ba", "2i", 0.2506, 0.0193, 0.2783], ["B", "2i", 0.0155, 0.768, 0.4754], ["B", "2i", 0.1351, 0.2497, 0.98], ["B", "2i", 0.2159, 0.7074, 0.8828], ["B", "2i", 0.2394, 0.5039, 0.5321], ["B", "2i", 0.2441, 0.1094, 0.697], ["B", "2i", 0.2677, 0.9915, 0.9511], ["B", "2i", 0.2744, 0.7995, 0.63], ["B", "2i", 0.3044, 0.3877, 0.7835], ["B", "2i", 0.3567, 0.244, 0.4761], ["B", "2i", 0.5026, 0.7305, 0.0094], ["O", "2i", 0.0475, 0.1364, 0.6601], ["O", "2i", 0.0707, 0.6654, 0.9768], ["O", "2i", 0.1323, 0.0974, 0.0078], ["O", "2i", 0.1222, 0.6231, 0.4509], ["O", "2i", 0.1587, 0.3133, 0.8332], ["O", "2i", 0.1561, 0.7771, 0.753], ["O", "2i", 0.1658, 0.2303, 0.4292], ["O", "2i", 0.1692, 0.831, 0.515], ["O", "2i", 0.2567, 0.4964, 0.6682], ["O", "2i", 0.2952, 0.2625, 0.0559], ["O", "2i", 0.3192, 0.0102, 0.8137], ["O", "2i", 0.3634, 0.8676, 0.0372], ["O", "2i", 0.3471, 0.396, 0.4679], ["O", "2i", 0.3965, 0.1587, 0.614], ["O", "2i", 0.4158, 0.6697, 0.9177], ["O", "2i", 0.4759, 0.8027, 0.6263], ["O", "2i", 0.4739, 0.3707, 0.8524]], "relaxed_in": "revPBE+D3", "starting_structure": "a measured one from the Crystallography Open Database", "before_relaxation": {"space_group": "P-1", "cell": {"a": 6.713, "b": 9.87, "c": 10, "alpha": 76.86, "beta": 83.2, "gamma": 73.33}, "sites": [["Ba", "2i", 0.2269, 0.4766, 0.2026], ["Ba", "2i", 0.2517, 0.0198, 0.2783], ["B", "2i", 0.0182, 0.7677, 0.4733], ["B", "2i", 0.1418, 0.2532, 0.9828], ["B", "2i", 0.2059, 0.7041, 0.8825], ["B", "2i", 0.2378, 0.5043, 0.5288], ["B", "2i", 0.2439, 0.1106, 0.6989], ["B", "2i", 0.2587, 0.995, 0.9553], ["B", "2i", 0.2772, 0.8027, 0.6299], ["B", "2i", 0.3035, 0.3872, 0.7813], ["B", "2i", 0.3543, 0.2433, 0.4757], ["B", "2i", 0.487, 0.7331, 0.0173], ["O", "2i", 0.0475, 0.135, 0.6623], ["O", "2i", 0.0517, 0.6559, 0.9628], ["O", "2i", 0.123, 0.1037, 0.0101], ["O", "2i", 0.1233, 0.6236, 0.4456], ["O", "2i", 0.1565, 0.3162, 0.8349], ["O", "2i", 0.157, 0.7825, 0.7529], ["O", "2i", 0.1627, 0.2303, 0.429], ["O", "2i", 0.1735, 0.8308, 0.5133], ["O", "2i", 0.248, 0.4976, 0.6664], ["O", "2i", 0.3154, 0.2558, 0.0539], ["O", "2i", 0.3202, 0.0135, 0.8183], ["O", "2i", 0.3457, 0.8702, 0.0435], ["O", "2i", 0.3471, 0.3961, 0.4653], ["O", "2i", 0.3942, 0.1611, 0.6153], ["O", "2i", 0.3974, 0.6653, 0.9311], ["O", "2i", 0.4782, 0.8061, 0.6269], ["O", "2i", 0.4793, 0.3664, 0.8446]]}}, "values": {"volume_Å3_per_atom": 11.01, "density_g_per_cm3": 3.4, "formation_energy_eV_per_atom": -2.511, "band_gap_eV": 5.92, "least_direct_gap_eV": 5.98, "magnetic_order": "none"}, "measured": ["Measured at an unlisted temperature: a = 6.713 Å, b = 9.870 Å, c = 10.000 Å, α = 76.86°, β = 83.20° and γ = 73.33° (Liu et al., Dalton Transactions, 2014; COD 7031260). The relaxed volume is 3.5% larger. In the measured cell, the relaxed fractional coordinates put every atom within 0.25 Å of its measured place."], "notes_on_the_results": {"notes": ["Relaxed Ba₂B₁₀O₁₇: space group P-1, 58 atoms in the primitive cell, 11.01 Å³ per atom, 3.40 g/cm³", "Neighbours: Ba1 and Ba2 have 10 O at 2.71 to 3.33 Å [1 more O at 3.45 to 3.51 Å]. B1, B2, B9 and B10 have 4 O at 1.46 to 1.52 Å. B3, B4, B5, B6, B7 and B8 have 3 O at 1.36 to 1.41 Å. O1, O2, O3, O4, O5, O6, O8, O11, O12, O15 and O17 have 2 B at 1.36 to 1.52 Å (118 to 136° apart) and 1 Ba at 2.76 to 3.09 Å. O7 and O10 have 2 B at 1.46 to 1.48 Å (119 to 121° apart) and 2 Ba at 2.78 to 3.00 Å. O9 has 2 B at 1.39 and 1.40 Å (136° apart) and 1 Ba at 3.33 Å. O13 and O14 have 2 B at 1.37 to 1.48 Å (121 to 138° apart) and 1 Ba at 2.71 to 2.73 Å. O16 has 2 B at 1.37 and 1.49 Å (127° apart) and 2 Ba at 3.16 and 3.26 Å. The shortest Ba–B distance is 3.16 Å.", "Formation energy: −2.511 eV per atom, from bcc Ba (space group Im-3m), α-rhombohedral B (space group R-3m) and O₂ molecules.", "Magnetism: no moments survive from a start with parallel spins.", "Band gap (revPBE+D3): 5.92 eV, indirect, from the zone-boundary point k = (0.5, 0, 0) to the zone-boundary point k = (0, 0.5, 0.5). The least direct gap is 5.98 eV, at the zone-boundary point k = (0.5, 0, 0). Here k is in the reciprocal axes of the conventional cell."]}, "run_times": {"this_calculation": ["The learned potential PET-MAD, first guess at the structure, which DFT may not use (58 atoms): 33 s on 4 vCPUs (AMD EPYC).", "revPBE+D3 single point, 2 runs (58 atoms): 13 s (18 k-points, spin-polarised) and 22 s (72 k-points) on 16 vCPUs (AMD EPYC).", "revPBE+D3 relaxation (58 atoms, 18 k-points, 8 steps): 30 s on 16 vCPUs (Intel Xeon).", "revPBE+D3 single point with band energies, 3 runs (58 atoms, 18 k-points): from 16 s (bands at 15 k-points) to 38 s (bands at 95 k-points) on 16 vCPUs, summing to 79 s.", "s-dftd3, D3 dispersion energies at several volumes (58 atoms): 1 s on 4 vCPUs (Intel Xeon).", "Together these used 41 vCPU-minutes."]}}